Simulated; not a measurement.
{"formula": "Lu4Ir7Ge6", "space_group": "Im-3m", "property": "Bader charges", "method": {"name": "r²SCAN, with Bader's analysis of the density", "program": "our DFT code", "known_error": "In our tests on over 100 crystals, our DFT code's and VASP's mean charges of an element differed by 0.01 e in the median, and by about 0.3 e at most, in perchlorates, where our DFT code's match a calculation with all the electrons."}, "notes": ["Sites are numbered by element in the order of the structure's list, and are given only where an element's atoms differ by 0.05 e or more.", "A Bader charge is not an oxidation state: in a salt it's usually smaller, and in an alloy it also counts how the atoms share the space.", "Our own script averages the atoms' charges, and gives any maximum of the density on a bond between two like atoms of a non-metal or metalloid to those atoms.", "Electrons between the atoms, as in an electride, count as an atom's unless the density has a maximum there.", "The values leave out spin–orbit coupling."], "structure": {"cell": {"a": 8.272}, "sites": [["Lu", "8c", 0.25, 0.25, 0.25], ["Ir", "2a", 0, 0, 0], ["Ir", "12d", 0.25, 0, 0.5], ["Ge", "12e", 0.3166, 0, 0]], "relaxed_in": "r²SCAN", "starting_structure": "a calculated one from the Open Quantum Materials Database"}, "values": {"mean_charges_e": {"Lu": 1.77, "Ir": -1.0, "Ge": -0.01}, "charges_of_unlike_sites_e": {"Ir1": -0.95, "Ir2": -1.01}, "mean_basin_volumes_Å3": {"Lu": 12.9, "Ir": 19.8, "Ge": 15.5}}, "ground_state": {"method": "r²SCAN", "program": "our DFT code", "energy_above_hull_meV_per_atom": 0, "magnetic_order": "none"}, "run_times": {"this_property": ["Our DFT code, r²SCAN single point with Bader charges (17 atoms, 7×7×7 k-mesh): 41 s on 4 vCPUs (AMD EPYC)."]}}